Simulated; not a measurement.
{"formula": "ZrAg2", "space_group": "I4/mmm", "property": "vacancy", "of": {"defect": "Ag vacancy", "charge": 0}, "method": {"name": "r²SCAN supercell, relaxed in a fixed cell", "program": "dft", "known_error": "In 25 pure metals the vacancy's energy was 0.3 eV from the measured one on average and up to 1.1 eV off; no alloy or metallic compound was checked, and of magnetic compounds only two oxides, whose O vacancies were 0.3 and 0.9 eV too high."}, "notes": ["It is in an antiferromagnetic supercell of 48 atoms that repeats every 10.0 Å.", "The remaining notes are on the crystal's structure and ground state.", "A real form can lie above another if it is made at high pressure or temperature. DFT can also misrank two forms, as r²SCAN puts rutile above anatase, and hcp Co above bcc.", "r²SCAN can give a metal moments that are too large, or that the real one lacks, and can choose the wrong order."], "caution": "Some of these results are doubtful; see the notes after them.", "values": {"formation_energy_with_its_atom_put_in_its_element_eV": 1.19, "the_same_with_no_atom_moved_eV": 1.34, "element_as": "fcc Ag (space group Fm-3m)", "change_of_net_moment_muB": 0.2}, "structure": {"cell": {"a": 3.537, "c": 9.062}, "sites": [["Zr", "2a", 0, 0, 0], ["Ag", "4e", 0, 0, 0.3276]], "relaxed_in": "r²SCAN", "starting_structure": "a calculated one from the Materials Project"}, "ground_state": {"method": "r²SCAN", "program": "dft", "energy_above_hull_meV_per_atom": 37, "magnetic_order": "antiferromagnetic"}, "notes_on_the_results": {"notes": ["Another defect let the crystal relax to a form that is 6 meV per atom lower, so the crystal may be unstable, though in a metal so small a gain may come from the sampling of k-points.", "Relaxing moves the nearest atoms: 5 Ag by between 0.06 Å inwards and 0.04 Å outwards; 5 Zr by 0.09 Å inwards on average.", "A learned potential (PET-OMat) gave DFT its first guess, and found no other low minimum by pushing the atoms around this vacancy.", "The crystal lies above a mixture that has elemental Ag, so Ag's chemical potential in it may be above the element's, which would raise the energy by as much.", "The remaining notes are on the crystal's structure and ground state.", "Another structure of this formula, one from Alexandria in space group P6/mmm, lies 17 meV per atom below the crystal."]}, "run_times": {"this_property": ["The learned potential PET-OMat, relaxations of a supercell with a vacancy (47 atoms, 1 defect position): 20 s on 16 vCPUs (Intel Xeon).", "r²SCAN relaxation in a fixed cell, 2 runs (16 k-points, spin-polarised, 4 steps): 55 s (48 atoms) and 1.9 min (47 atoms) on 16 vCPUs (Intel Xeon).", "r²SCAN single point, 3 runs (spin-polarised): from 10 s (6 atoms, 1,600 k-points) to 5.7 min (47 atoms, 200 k-points) on 16 vCPUs (Intel Xeon), summing to 6.3 min.", "r²SCAN single point (6 atoms, 128 k-points, spin-polarised): 11 s on 4 vCPUs (Intel Xeon).", "Together these used 2.6 vCPU-hours.", "Its runs, timed or not, include those on the perfect crystal, but not any shared ones behind its element's energy."]}}